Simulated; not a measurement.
{"material": "amorphous SiO₂/largely crystalline HfO₂ with an oxide layer of 50% Be and 50% Tm", "family": "dipole layers between amorphous silica and largely crystalline hafnia", "design": {"dopant": "Be", "codopant": "Tm", "share": 50}, "added_cations_1e14_per_cm2": {"Be": 3.63, "Tm": 3.63}, "method": "Learned potentials made this structure. NEP89 quenched the two films, and PET-MAD relaxed them, and then, with every mass set to 25 u, melted the middle of the stack at 5000 K, held it at 3200 K for 4.5 ps, cooled it to 1400 K in 9 ps and then to 100 K, and relaxed it. r²SCAN in our DFT code at 500 eV (PAW, Γ point, dipole correction) then relaxed it for up to 12 steps, towards 0.12 eV/Å. Atoms tagged 0 stayed where the potentials put them, and those tagged 2 moved as one body. The undoped stacks' and crystalline oxides' values were calculated beforehand in our DFT code, with the same PAW files. A threshold shift is the vacuum step of a blank, which is the same stack with a layer of HfO₂, less this stack's. The learned potential is poor for open 4f shells, so it melted Lu in place of Tm, and only the DFT relaxation tells the two apart. There Tm is trivalent, with its 4f electrons held in the core, so their levels are left out of the gap.", "check_against_measurements": "This method missed its check: for six elements, differences between mean shifts were 0.32 V off, where 0.25 was allowed and predicting no change gives 0.44. That supports a large change's direction, and not its size. The other quantities are unchecked. No measured shift was compared for Be. No measured shift was compared for Tm.", "limits": "There is no silicon channel, gate metal or fixed charge, and the layer was put at the interface by hand. The potentials have no explicit long-range electrostatics. PET-MAD's energies favour large dipoles more than r²SCAN's do, so it probably exaggerates differences between layers. The slab's free faces can set its gap. The melt's height is fixed by an assumed volume for each oxide, which the added thickness mostly repeats.", "note": "This is one small glass. Its step scatters from glass to glass by 0.6 to 1.2 V, depending on the layer, so only the mean of many is a prediction. A state's shares are as our DFT code divides it among the atoms, and another division would give other shares.", "caution": "Some of these results are doubtful; see the notes after them.", "zero_of_the_shifts": "The blank only adds HfO₂ to HfO₂, which should shift nothing, yet its vacuum step lies 0.26 ± 0.05 V from that of the stack with no layer, for an unknown cause. So the zero of these shifts is unsure by about that much, and those from the blank were mostly more negative than the measured ones. This layer's mean shift is negative from the blank and positive from the stack with no layer, so the calculation doesn't show which way it moves a threshold.", "threshold_shift_of_all_cells_V": {"mean": -0.06, "standard_error": 0.083, "cells": 127, "mean_from_the_stack_with_no_layer": 0.203}, "r2SCAN": {"vacuum_step_hafnia_less_silica_eV": -1.253, "slab_gap_eV": 4.55, "highest_filled_state_shares": {"O": 0.96, "Si": 0.0, "Hf": 0.04, "Tm": 0.0, "Be": 0.0}, "lowest_empty_state_shares": {"O": 0.4, "Si": 0.0, "Hf": 0.6, "Tm": 0.0, "Be": 0.0}, "threshold_shift_V": -0.34, "largest_force_left_eV_per_angstrom": 0.107, "dopants": {"Be": {"effective_coordination_number": 2.88, "oxygen_bond_angstrom": 1.544, "share_of_its_oxygens_on_Si": 0.45, "share_of_its_oxygens_on_Hf": 0.45}, "Tm": {"effective_coordination_number": 4.73, "oxygen_bond_angstrom": 2.181, "share_of_its_oxygens_on_Si": 0.56, "share_of_its_oxygens_on_Hf": 0.5}}, "Si_O_Si_bridges": 40, "oxygens_on_one_Si": 16, "O_O_bonds": 0}, "structure_from_the_learned_potentials": {"cell_angstrom": [10.5, 10.5, 28.0], "elements": "O O O Si O Si O Si O O O Si Si O Si O Si O O Si O O O Si Si O O O Si Si O Si O Si O Si O Si O Si O O Si O Si O O O O Si O O O O O O O O O O Si O Si O Si O O O O O Si O O O O O Hf O Hf Hf Hf Hf O O O O Hf O O Hf O O Hf O O Hf O O Hf O O O Hf O O O O Hf O Hf Hf O O O Hf O Hf O Hf O Hf O O Hf O O O O O O O O O O Hf Hf O Hf O Hf O O Hf O Tm O Be O O Tm Be Be O O O Be O Tm Tm O O O", "tags": "000101100101110000010110110111000110101010011011010010101100001101010001111121112211212122222212221121112121221222111212111222212112112122122112111111111111111111", "positions_angstrom": [[5.747, 2.725, 7.551], [1.735, 3.892, 5.583], [0.318, 4.396, 7.729], [6.585, 2.689, 8.944], [6.294, 5.914, 7.411], [1.59, 4.76, 11.964], [9.516, 5.347, 9.932], [0.259, 4.372, 6.102], [9.318, 0.576, 5.321], [8.753, 6.763, 12.148], [5.131, 6.697, 5.316], [1.325, 9.268, 11.857], [0.437, 5.062, 9.255], [0.127, 8.628, 12.884], [8.843, 1.992, 5.981], [10.344, 5.91, 5.699], [7.461, 5.685, 8.513], [9.013, 8.357, 5.961], [1.593, 8.544, 7.685], [6.751, 8.285, 10.48], [6.5, 4.325, 5.36], [5.811, 8.972, 9.364], [7.9, 9.457, 10.592], [5.953, 2.95, 5.962], [1.68, 7.989, 9.214], [7.577, 2.616, 16.991], [3.918, 0.04, 8.548], [0.826, 6.193, 12.167], [3.392, 6.817, 15.497], [4.318, 8.978, 8.822], [9.634, 3.344, 5.491], [9.035, 6.769, 6.163], [1.346, 0.962, 8.353], [10.131, 7.017, 12.897], [5.775, 9.754, 15.02], [6.416, 5.857, 5.782], [0.839, 8.78, 10.346], [2.049, 9.017, 6.202], [7.304, 1.221, 9.046], [10.226, 0.905, 8.384], [7.354, 6.737, 9.858], [4.352, 7.884, 7.654], [3.193, 3.701, 6.311], [1.32, 6.433, 9.102], [6.27, 2.177, 11.817], [0.735, 9.336, 5.345], [3.229, 8.217, 9.785], [5.5, 0.942, 12.607], [9.304, 1.963, 7.55], [5.671, 0.698, 14.243], [8.743, 6.346, 7.736], [9.842, 10.011, 7.657], [6.256, 3.515, 12.709], [4.4, 3.028, 5.398], [2.664, 8.568, 12.365], [3.531, 5.275, 6.792], [5.715, 2.673, 10.331], [1.254, 4.227, 10.441], [7.236, 1.981, 5.646], [2.794, 10.474, 6.31], [9.833, 9.723, 6.057], [7.792, 6.409, 5.208], [8.15, 0.562, 10.296], [5.897, 7.83, 11.72], [3.943, 6.858, 6.418], [9.7, 0.83, 9.907], [7.516, 4.09, 8.83], [2.374, 8.047, 15.374], [2.828, 7.73, 5.605], [3.059, 2.506, 7.433], [2.815, 0.906, 7.663], [7.021, 1.587, 14.604], [3.856, 9.997, 17.26], [3.905, 4.617, 17.812], [1.606, 0.203, 17.772], [4.302, 6.463, 14.217], [0.396, 5.66, 22.362], [0.312, 5.216, 17.114], [9.148, 4.107, 17.337], [0.412, 1.527, 18.688], [2.147, 8.324, 21.257], [7.395, 5.661, 22.362], [9.104, 2.867, 19.119], [2.34, 8.275, 19.019], [7.396, 6.913, 20.778], [6.941, 10.367, 17.641], [9.145, 8.324, 21.26], [5.831, 2.657, 19.026], [7.394, 4.189, 20.974], [5.642, 3.073, 21.264], [0.394, 9.439, 20.974], [9.144, 4.513, 22.789], [7.397, 0.408, 22.368], [7.393, 1.662, 20.786], [9.392, 9.872, 15.662], [0.395, 0.407, 22.368], [5.65, 9.761, 22.79], [2.145, 4.51, 22.792], [2.012, 4.149, 17.406], [2.055, 5.761, 18.842], [7.398, 9.442, 20.971], [5.574, 8.071, 18.995], [7.38, 6.637, 18.664], [4.275, 1.325, 14.813], [5.64, 1.705, 22.741], [1.433, 0.017, 14.754], [2.143, 6.953, 22.73], [0.319, 6.731, 18.611], [5.645, 6.956, 22.732], [3.894, 5.66, 22.36], [5.767, 4.01, 17.538], [3.892, 4.187, 20.972], [9.143, 9.759, 22.792], [9.147, 1.703, 22.741], [0.48, 8.588, 15.14], [9.064, 8.063, 19.16], [5.6, 9.018, 16.912], [2.142, 1.7, 22.743], [8.829, 9.209, 17.481], [5.642, 4.515, 22.786], [2.753, 0.784, 15.995], [7.395, 5.158, 17.009], [2.595, 5.411, 15.713], [2.143, 3.07, 21.267], [0.395, 6.912, 20.777], [3.895, 6.913, 20.777], [2.148, 9.758, 22.787], [10.439, 2.446, 16.969], [9.148, 6.954, 22.734], [1.85, 2.927, 19.024], [5.775, 5.499, 19.004], [0.395, 1.66, 20.785], [0.061, 8.07, 17.085], [10.281, 1.801, 13.85], [9.143, 3.072, 21.266], [3.959, 6.529, 18.754], [3.892, 1.661, 20.785], [5.648, 8.324, 21.258], [9.12, 5.566, 18.86], [3.897, 0.408, 22.368], [3.9, 9.44, 20.974], [9.247, 0.316, 18.616], [7.476, 1.512, 18.704], [0.395, 4.187, 20.975], [4.027, 7.088, 12.231], [1.207, 3.86, 13.283], [8.663, 6.228, 10.765], [7.372, 7.874, 17.024], [3.185, 5.012, 12.204], [3.489, 4.057, 14.326], [2.612, 9.552, 18.192], [0.843, 0.801, 13.447], [1.248, 0.332, 12.089], [5.269, 3.933, 15.56], [10.114, 6.893, 14.504], [10.429, 3.309, 14.023], [9.203, 3.76, 15.01], [9.024, 1.456, 15.441], [7.081, 3.775, 14.564], [2.49, 2.756, 15.979], [4.363, 7.218, 16.787], [7.756, 1.508, 11.558]]}, "structure_after_r2SCAN": {"cell_angstrom": [10.5, 10.5, 28.0], "elements": "O O O Si O Si O Si O O O Si Si O Si O Si O O Si O O O Si Si O O O Si Si O Si O Si O Si O Si O Si O O Si O Si O O O O Si O O O O O O O O O O Si O Si O Si O O O O O Si O O O O O Hf O Hf Hf Hf Hf O O O O Hf O O Hf O O Hf O O Hf O O Hf O O O Hf O O O O Hf O Hf Hf O O O Hf O Hf O Hf O Hf O O Hf O O O O O O O O O O Hf Hf O Hf O Hf O O Hf O Tm O Be O O Tm Be Be O O O Be O Tm Tm O O O", "tags": "000101100101110000010110110111000110101010011011010010101100001101010001111121112211212122222212221121112121221222111212111222212112112122122112111111111111111111", "positions_angstrom": [[5.747, 2.725, 7.551], [1.735, 3.892, 5.583], [0.318, 4.396, 7.729], [6.579, 2.708, 8.93], [6.294, 5.914, 7.411], [1.552, 4.906, 11.917], [9.466, 5.344, 9.921], [0.259, 4.372, 6.102], [9.318, 0.576, 5.321], [8.767, 6.869, 12.078], [5.131, 6.697, 5.316], [1.294, 9.502, 11.778], [0.393, 5.096, 9.239], [0.087, 8.819, 12.76], [8.843, 1.992, 5.981], [10.344, 5.91, 5.699], [7.461, 5.685, 8.513], [9.013, 8.357, 5.961], [1.593, 8.544, 7.685], [6.755, 8.323, 10.468], [6.5, 4.325, 5.36], [5.817, 8.984, 9.335], [7.878, 9.515, 10.608], [5.953, 2.95, 5.962], [1.657, 8.031, 9.217], [7.462, 2.962, 16.864], [3.918, 0.04, 8.548], [0.861, 6.393, 12.073], [3.29, 7.079, 15.359], [4.318, 8.979, 8.817], [9.634, 3.344, 5.491], [9.035, 6.769, 6.163], [1.346, 0.962, 8.353], [10.14, 7.2, 12.807], [5.568, 10.108, 14.948], [6.416, 5.857, 5.782], [0.854, 8.94, 10.274], [2.049, 9.017, 6.202], [7.274, 1.234, 9.029], [10.226, 0.905, 8.384], [7.349, 6.772, 9.835], [4.352, 7.884, 7.654], [3.193, 3.701, 6.311], [1.227, 6.497, 9.108], [6.242, 2.334, 11.75], [0.735, 9.336, 5.345], [3.23, 8.185, 9.78], [5.4, 1.156, 12.526], [9.304, 1.963, 7.55], [5.521, 1.039, 14.168], [8.743, 6.346, 7.736], [9.842, 10.011, 7.657], [6.267, 3.721, 12.566], [4.4, 3.028, 5.398], [2.653, 8.862, 12.301], [3.531, 5.275, 6.792], [5.659, 2.746, 10.265], [1.23, 4.3, 10.425], [7.236, 1.981, 5.646], [2.794, 10.474, 6.31], [9.833, 9.723, 6.057], [7.792, 6.409, 5.208], [8.123, 0.618, 10.293], [5.875, 7.864, 11.684], [3.943, 6.858, 6.418], [9.675, 0.86, 9.898], [7.516, 4.09, 8.83], [2.236, 8.29, 15.27], [2.828, 7.73, 5.605], [3.059, 2.506, 7.433], [2.815, 0.906, 7.663], [6.862, 1.921, 14.53], [3.705, 10.305, 17.15], [3.773, 4.933, 17.72], [1.458, 0.537, 17.64], [4.222, 6.781, 14.094], [0.248, 6.022, 22.219], [0.182, 5.569, 16.993], [9.02, 4.459, 17.22], [0.281, 1.879, 18.549], [1.999, 8.686, 21.114], [7.246, 6.023, 22.219], [8.966, 3.216, 18.986], [2.177, 8.622, 18.886], [7.248, 7.275, 20.636], [6.788, 10.704, 17.524], [8.997, 8.686, 21.117], [5.695, 2.997, 18.886], [7.245, 4.551, 20.832], [5.494, 3.435, 21.121], [0.246, 9.801, 20.832], [8.995, 4.875, 22.646], [7.248, 0.77, 22.225], [7.245, 2.024, 20.644], [9.243, 10.15, 15.497], [0.247, 0.769, 22.226], [5.501, 10.123, 22.647], [1.997, 4.873, 22.649], [1.877, 4.49, 17.281], [1.917, 6.102, 18.712], [7.25, 9.804, 20.828], [5.434, 8.422, 18.856], [7.246, 6.98, 18.526], [4.114, 1.741, 14.645], [5.492, 2.067, 22.598], [1.317, 0.294, 14.636], [1.995, 7.315, 22.587], [0.187, 7.077, 18.484], [5.497, 7.318, 22.589], [3.746, 6.022, 22.217], [5.636, 4.358, 17.421], [3.743, 4.549, 20.829], [8.995, 10.121, 22.65], [8.998, 2.065, 22.598], [0.361, 8.865, 15.027], [8.911, 8.419, 19.017], [5.458, 9.328, 16.822], [1.994, 2.063, 22.6], [8.686, 9.543, 17.329], [5.494, 4.877, 22.643], [2.632, 1.062, 15.874], [7.268, 5.507, 16.876], [2.521, 5.656, 15.575], [1.995, 3.432, 21.124], [0.246, 7.274, 20.634], [3.747, 7.275, 20.634], [1.999, 10.12, 22.645], [10.309, 2.802, 16.843], [8.999, 7.316, 22.591], [1.702, 3.278, 18.902], [5.645, 5.847, 18.88], [0.246, 2.022, 20.642], [-0.074, 8.41, 16.965], [10.127, 2.041, 13.727], [8.995, 3.434, 21.123], [3.819, 6.851, 18.627], [3.744, 2.023, 20.642], [5.5, 8.686, 21.115], [8.982, 5.911, 18.738], [3.749, 0.77, 22.225], [3.751, 9.802, 20.831], [9.11, 0.684, 18.404], [7.339, 1.855, 18.566], [0.247, 4.549, 20.832], [3.911, 7.256, 12.079], [1.111, 4.063, 13.24], [8.645, 6.271, 10.731], [7.232, 8.206, 16.877], [3.145, 5.121, 12.162], [3.388, 4.163, 14.261], [2.457, 9.89, 18.061], [0.708, 1.054, 13.331], [1.141, 0.564, 11.984], [5.165, 4.242, 15.453], [10.088, 7.118, 14.412], [10.296, 3.543, 13.916], [9.093, 4.047, 14.866], [8.874, 1.754, 15.359], [6.987, 4.169, 14.44], [2.35, 3.013, 15.928], [4.235, 7.511, 16.665], [7.709, 1.607, 11.516]]}, "notes_on_the_results": {"known_limit": "Where our DFT code holds a lanthanide's 4f shell in the core, it uses pslibrary's PAW files with an added f projector. That projector was set by agreement with VASP, so a repeat in VASP isn't wholly independent. "}, "run_times": ["melt and quench of 2 cells with the learned potential PET-MAD, 64 runs (162 atoms): 2,083 to 5,245 s each on 4 vCPUs (AMD EPYC, Intel Xeon).", "r²SCAN relaxation in our DFT code, 128 runs (162 atoms): 116 to 1,040 s each on 16 vCPUs (AMD EPYC, Intel Xeon).", "HSE06 single point in our DFT code, 4 runs (162 atoms): 441 to 1,067 s each on 16 vCPUs (AMD EPYC, Intel Xeon)."]}